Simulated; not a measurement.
{"formula": "DyPdBi", "space_group": "F-43m", "property": "refractive index and optical absorption", "method": {"name": "r²SCAN by independent particles, moved to HSE06's gap, without excitons, local fields, phonons or spin–orbit coupling", "program": "our DFT code"}, "notes": ["Optical spectrum by independent particles, in our DFT code with r²SCAN, without excitons, local fields, phonons or spin–orbit coupling. Every transition is moved up by 0.15 eV, which makes the least direct gap 0.24 eV, as in HSE06. That is also its band gap.", "The remaining notes are on the crystal's structure and ground state.", "Dy is calculated as trivalent, with its 4f electrons held in the core, so their moment and levels are left out. Its PAW file is pslibrary's, regenerated with an added f projector that was set by agreement with VASP.", "Without spin–orbit coupling, the gap in r²SCAN of a compound of Pb, Bi or Po can be far wider than the real one, as it is in PbTe and Bi₂Te₃.", "The ground state's values with spin–orbit coupling are our DFT code's without it, plus the changes that VASP finds in r²SCAN, since our DFT code can't add it with our PAW files that hold 4f electrons in the core."], "caution": "Some of these results are doubtful; see the notes after them.", "structure": {"cell": {"a": 6.668}, "sites": [["Dy", "4a", 0, 0, 0], ["Pd", "4c", 0.25, 0.25, 0.25], ["Bi", "4b", 0.5, 0.5, 0.5]], "relaxed_in": "r²SCAN", "starting_structure": "a calculated one from the Materials Project"}, "values": {"refractive_index_at_589_nm": null, "onset_of_direct_absorption_at_1_per_μm_eV": null}, "ground_state": {"method": "r²SCAN", "program": "our DFT code", "energy_above_hull_meV_per_atom": 0, "magnetic_order_without_4f_moments": "none"}, "notes_on_the_results": {"notes": ["The unshifted direct gap is under 0.15 eV. The dipoles grow as one over that gap, and a shift doesn't shrink them, so the absorption near the edge can be far too high. So none of the figures in these notes is given as a value.", "The transition across r²SCAN's least direct gap, at Γ, is allowed: its Kane energy 2|p|²/m is 6.47 eV, as a mean over polarisations. That is summed over the 3 transitions within about 0.03 eV of the lowest.", "Averaged over polarisations, absorption reaches 1 per μm (10⁴ cm⁻¹) at 0.33 eV, which is 0.09 eV above the band gap of 0.24 eV, and 10 per μm at 1.19 eV. At 589 nm (2.10 eV) it is 40 per μm.", "Up to 7 eV, the mean ε₂ has peaks of 19 at 2.3 eV, 16 at 4.2 eV and 9.5 at 6.3 eV.", "With the ions held, the mean permittivity is 22.04 in the static limit, for a long-wave index of 4.70. At 589 nm the refractive index is 4.53. That photon's energy lies above the direct gap, so the index there is the real part of a complex one, and can change fast with the wavelength. The index doesn't rise from 656 nm to 486, where it is 4.56 and 3.84, so it has no Abbe number.", "Sunlight (AM1.5G) offers 69.0 mA/cm² above the band gap of 0.24 eV, of which a film 500 nm thick on a mirror, with no reflection at its front, absorbs 68.0. With only the radiative loss of a perfect absorber with that gap, the film's efficiency would be 2.6%.", "The shift exceeds the gap that it corrects, so the strength of the absorption near the edge is uncertain. With Bi, spin–orbit coupling could lower the edge by as much as 1.2 eV. The 4f electrons of Dy are held in the core, so every transition from or to them is missing."], "on_the_method": {"known_error": "Our tests don't cover a spectrum that fails its checks."}}, "run_times": {"this_property": ["Our DFT code, HSE06 single point (3 atoms, 6×6×6 k-mesh): 14 s on 16 vCPUs (AMD EPYC).", "Our DFT code, HSE06 single point with band energies, 3 runs (3 atoms, 6×6×6 k-mesh, bands at 2 k-points): 13 to 32 s each on 16 vCPUs (AMD EPYC), summing to 63 s.", "Our DFT code, r²SCAN single point with independent-particle optics, 2 runs (3 atoms, 9×9×9 k-mesh): 8 s (1 k-point for the optics, 15 empty bands) and 27 s (25 empty bands) on 4 vCPUs (AMD EPYC).", "Together these used 23 vCPU-minutes."]}}